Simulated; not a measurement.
{"formula": "YPt4Al3", "space_group": "R-3m", "property": "relaxed structure and formation energy", "method": {"name": "r²SCAN", "program": "our DFT code", "known_error": "On alloys and other crystals with few anions or none in our tests, it missed measured formation enthalpies by 0.05 eV per atom and volumes by 1.5% on average. Its competing phases and elements may have used any of our builds. Put on one zero, their energies agreed within 0.13 meV per atom in nine of ten, but about one magnetic run in fifty ended in another state."}, "notes": ["A learned potential took the relaxation's first steps, and DFT finished it. No distortion of lower symmetry was looked for, except any that an order of spins or orbitals brings, so the crystal may be unstable against one.", "The values with spin–orbit coupling rest on a further run, with no atom moved. All the others leave it out. In our tests on six compounds, our DFT code and VASP differed by 0.01 eV per atom on average in the coupling's effect on the formation energy.", "The hull is built from a list of measured and predicted phases of these elements, in the same method. Most of those were relaxed by a learned potential and then loosely by DFT, which in a few left the potential's cell as it was.", "In our tests the cohesive energies of 22 transition metals missed by 0.4 eV per atom on average, and a compound carries its elements' errors in proportion.", "The states at the Fermi level are averaged over about 0.1 eV.", "A label such as Pt1 counts that element's sites, in the structure's order.", "The formation energy is relative to hcp Y (ferromagnetic in r²SCAN, unlike the real metal; the moments lower that metal by about 40 meV per Y atom), fcc Pt and fcc Al.", "Our list of phases has no other structure of this formula, so none was compared."], "structure": {"cell": {"a": 4.252, "c": 25.719}, "sites": [["Y", "3a", 0, 0, 0], ["Pt", "6c", 0, 0, 0.1355], ["Pt", "6c", 0, 0, 0.4034], ["Al", "3b", 0, 0, 0.5], ["Al", "6c", 0, 0, 0.2427]], "relaxed_in": "r²SCAN", "before_relaxation": {"source": "a calculated one from the Alexandria database", "space_group": "R-3m", "cell": {"a": 4.3, "c": 25.537}, "sites": [["Y", "3a", 0, 0, 0], ["Pt", "6c", 0, 0, 0.1348], ["Pt", "6c", 0, 0, 0.4022], ["Al", "3b", 0, 0, 0.5], ["Al", "6c", 0, 0, 0.2436]]}}, "values": {"formation_energy_eV_per_atom": -1.177, "energy_above_hull_meV_per_atom": 43, "cohesive_energy_eV_per_atom": 5.88, "band_gap_eV": 0.0, "states_at_fermi_level_per_eV_per_atom": 0.22, "unenhanced_sommerfeld_coefficient_mJ_per_K2_per_mol_of_atoms": 0.51, "density_g_per_cm3": 11.75, "volume_Å3_per_atom": 16.78, "magnetic_order": "none", "formation_energy_with_spin_orbit_eV_per_atom": -1.148, "band_gap_with_spin_orbit_eV": 0.0, "states_at_fermi_level_with_spin_orbit_per_eV_per_atom": 0.23, "dimensions_of_bonding": 3, "is_polar": false, "nearest_neighbours_Å": {"Pt–Al": 2.48, "Y–Pt": 3.05}, "neighbours": {"Y": "8 Pt (6 at 3.05 and 2 at 3.48 Å) and 6 Al at 3.39 Å", "Pt1": "7 Al (3 at 2.58, 3 at 2.71 and 1 at 2.76 Å), 6 Pt (3 at 2.93 and 3 at 2.98 Å) and 1 Y at 3.48 Å", "Pt2": "4 Al (1 at 2.48 and 3 at 2.51 Å), 3 Pt at 2.98 Å and 3 Y at 3.05 Å", "Al1": "8 Pt (2 at 2.48 and 6 at 2.58 Å) [cube]", "Al2": "7 Pt (3 at 2.51, 3 at 2.71 and 1 at 2.76 Å), 3 Al at 3.14 Å and 3 Y at 3.39 Å"}, "lowest_mixture_of_other_formulas": [{"formula": "YPt3Al2", "space_group": "P6_3/mmc", "share_of_atoms": 0.75, "formation_energy_eV_per_atom": -1.257, "structure_is_from": "OQMD"}, {"formula": "PtAl", "space_group": "P2_13", "share_of_atoms": 0.25, "formation_energy_eV_per_atom": -1.11, "structure_is_from": "the Materials Project"}], "energy_above_that_mixture_meV_per_atom": 43}, "notes_on_the_results": {"notes": ["The relaxed crystal is itself among the listed phases, one from Alexandria.", "No lower state came from starting with parallel spins."]}, "run_times": {"relaxation_and_ground_state": ["The learned potential PET-MAD, first guess at the structure, which DFT may not use (8 atoms): 16 s on 4 vCPUs (AMD EPYC).", "Our DFT code, r²SCAN single point, 5 runs (8 atoms): from 7 s (81 k-points, spin-polarised) to 13 s (722 k-points) on 4 vCPUs (AMD EPYC), summing to 45 s.", "Our DFT code, r²SCAN relaxation (8 atoms, 338 k-points, 6 steps): 8 s on 16 vCPUs (AMD EPYC).", "Our DFT code, r²SCAN single point with band energies (8 atoms, 392 k-points, bands at 180 k-points): 8 s on 16 vCPUs (AMD EPYC).", "Our DFT code, r²SCAN single point with density of states (8 atoms, 196 k-points, 1,568-point k-mesh for the density of states): 10 s on 4 vCPUs (AMD EPYC).", "Our DFT code, r²SCAN+SOC single point with density of states (8 atoms, 196 k-points, 1,568-point k-mesh for the density of states): 15 s on 16 vCPUs (AMD EPYC).", "Together these used 13 vCPU-minutes."]}}